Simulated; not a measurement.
{"formula": "Ba2ScAlO5", "space_group": "Cm", "property": "orbital make-up of the electronic states", "method": {"name": "r²SCAN, with Löwdin's projections of the states", "program": "our DFT code", "known_error": "In our tests on 61 crystals, our DFT code and VASP agreed within 0.05 eV on a centre and 1 point on a share nine times in ten, but another choice of orbitals often changes a share by 10 to 60% of itself, and typically moves a centre by 0.1 eV, or by 0.3 for an early metal's d and 0.7 for a metal's p."}, "notes": ["Our DFT code projects the states on free atoms' orbitals, made orthogonal by Löwdin's method, and our own script averages over energy, so counts and shares are approximate.", "A shell's centre is the mean energy of the middle 80% of its filled states, over all its element's atoms, and its marks are the means around their 10% and 90% points. Its count includes its share of the bonds, so a formally empty shell has one too.", "What a shell has below the lowest energy that is counted, as in the 2s bands of N, O and F, is left out, so its count can be short.", "Energies are from the valence-band top, and states are counted down to −12 eV, or −17 for Ba 5p. A shell may have gaps between its marks, so its centre is a mean and needn't be a level. Weight in a distant band can pull a mark far out, and the centre too.", "The shares of the highest filled and the lowest empty state are means over any states that are degenerate with them. Those within 0.3 eV can differ, since a flatter band nearby can outweigh that state.", "The empty d shell of Ba is projected on for the shares, and not for the counts.", "The d shells of Ba and Sc are wide enough to take in part of the neighbours' states, so their weight in the filled states can be too high.", "These states are calculated without spin–orbit coupling, which would split Ba 5p.", "The remaining notes are on the crystal's structure and ground state.", "The gap in r²SCAN is typically 20 to 30% too narrow, by our tests."], "caution": "Some of these results are doubtful; see the notes after them.", "structure": {"cell": {"a": 10.069, "b": 5.774, "c": 14.472, "beta": 90.61}, "sites": [["Ba", "2a", 0, 0, 0], ["Ba", "2a", 0.0024, 0, 0.2993], ["Ba", "2a", 0.3193, 0, 0.1497], ["Ba", "2a", 0.3504, 0, 0.658], ["Ba", "2a", 0.667, 0, 0.8343], ["Ba", "2a", 0.6768, 0, 0.4601], ["Sc", "2a", 0.008, 0, 0.5373], ["Sc", "2a", 0.3309, 0, 0.9075], ["Sc", "2a", 0.3377, 0, 0.3909], ["Al", "2a", 0.6447, 0, 0.0516], ["Al", "2a", 0.647, 0, 0.2439], ["Al", "2a", 0.9906, 0, 0.7732], ["O", "2a", 0.1653, 0, 0.7881], ["O", "2a", 0.1976, 0, 0.5095], ["O", "2a", 0.489, 0, 0.9925], ["O", "2a", 0.4933, 0, 0.3026], ["O", "2a", 0.9226, 0, 0.6606], ["O", "4b", 0.1182, 0.2871, 0.1475], ["O", "4b", 0.2372, 0.2665, 0.9845], ["O", "4b", 0.242, 0.2673, 0.311], ["O", "4b", 0.4252, 0.2499, 0.8236], ["O", "4b", 0.4386, 0.2415, 0.4714]], "relaxed_in": "r²SCAN", "starting_structure": "a calculated one from the Alexandria database"}, "values": {"filled_shells": {"Ba 5p": {"electrons_per_atom": 5.9, "centre_eV": -11.13, "lower_mark_eV": -11.7, "upper_mark_eV": -10.1}, "Sc 3d": {"electrons_per_atom": 1.3, "centre_eV": -2.42, "lower_mark_eV": -4.3, "upper_mark_eV": -1.2}, "Al 3p": {"electrons_per_atom": 0.7, "centre_eV": -3.11, "lower_mark_eV": -6.3, "upper_mark_eV": -1.7}, "O 2p": {"electrons_per_atom": 5.2, "centre_eV": -1.92, "lower_mark_eV": -3.7, "upper_mark_eV": -0.6}}, "shares_within_0.3_eV_of_the_valence_band_top_percent": {"O 2p": 93, "Ba 5d": 4, "Sc 3d": 1, "the rest": 3}, "shares_within_0.3_eV_of_the_conduction_band_bottom_percent": {"Ba 5d": 38, "O 2p": 11, "Sc 3d": 2, "Al 3p": 2, "the rest": 47}, "shares_of_the_highest_filled_state_percent": {"O 2p": 96, "Ba 5d": 2, "the rest": 2}, "shares_of_the_lowest_empty_state_percent": {"Ba 5d": 38, "O 2p": 7, "Al 3p": 2, "Sc 3d": 2, "the rest": 51}}, "ground_state": {"method": "r²SCAN", "program": "our DFT code", "energy_above_hull_meV_per_atom": 71, "magnetic_order": "none"}, "notes_on_the_results": {"notes": ["The highest energy at which Ba 5p holds most of the states is −10.44 eV, and the next band begins 5.35 eV above that.", "The rest of the states lies in shells that aren't named, such as most elements' outer s, or in no orbital, as between the atoms. At the conduction-band bottom it is so large that the named shells are a poor description. Most metals' empty p shells aren't projected on, so their neighbours' counts and shares take in part of that weight."]}, "run_times": {"this_property": ["Our DFT code, r²SCAN single point with density of states, 2 runs (27 atoms, 75 k-points, 484-point k-mesh for the density of states): 1.9 min each on 16 vCPUs (AMD EPYC).", "Of these, the runs added for the analysis of the shells (methods run: r²SCAN) used 30 vCPU-minutes.", "Of these, the runs added for the analysis of the band edges (methods run: r²SCAN) used 30 vCPU-minutes.", "A calculation may also rest on runs that weren't added for it."]}}